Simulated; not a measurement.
{"formula": "Sc2Au7Zn12", "space_group": "P-3", "property": "electric field gradients and quadrupole couplings", "method": {"name": "r²SCAN", "program": "dft", "known_error": "These runs use's own PAW data, which differ from the ground state's."}, "notes": ["The gradients are for atoms at rest. Vzz is the tensor's principal value of largest size. A coupling is the size of eQVzz/h, for the isotope's tabulated quadrupole moment Q (Stone, IAEA, INDC(NDS)-0833, 2021). A site's number counts its element's sites in the structure's order.", "Spin–orbit coupling is left out, which can move the gradients at and beside Au. In our tests it moved some heavy elements' by next to nothing, and Bi's in Bi₂Se₃ by over half."], "caution": "Some of these results are doubtful; see the notes after them.", "values": {"sites": {"Sc": {"Vzz_1e21_V_per_m2": -2.5, "asymmetry": 0.0, "isotope": "45Sc", "quadrupole_coupling_size_MHz": 13.3, "highest_NQR_line_MHz": 2.85}, "Au1": {"Vzz_1e21_V_per_m2": 12.4, "asymmetry": 0.0, "Vzz_axis": "along c", "isotope": "197Au", "quadrupole_coupling_size_MHz": 164, "highest_NQR_line_MHz": 81.9}, "Au2": {"Vzz_1e21_V_per_m2": 21.2, "asymmetry": 0.37, "Vzz_axis": "at 90° to its shortest bond (to Zn)", "isotope": "197Au", "quadrupole_coupling_size_MHz": 281, "highest_NQR_line_MHz": 144}, "Zn1": {"Vzz_1e21_V_per_m2": 4.79, "asymmetry": 0.36, "isotope": "67Zn", "quadrupole_coupling_size_MHz": 14.1, "highest_NQR_line_MHz": 4.13}, "Zn2": {"Vzz_1e21_V_per_m2": 4.07, "asymmetry": 0.4, "isotope": "67Zn", "quadrupole_coupling_size_MHz": 12.0, "highest_NQR_line_MHz": 3.5}}}, "structure": {"cell": {"a": 11.192, "c": 3.203}, "sites": [["Sc", "2d", "1/3", "2/3", 0.251], ["Au", "1a", 0, 0, 0], ["Au", "6g", 0.1427, 0.4269, 0.7463], ["Zn", "6g", 0.0679, 0.6138, 0.7493], ["Zn", "6g", 0.0774, 0.8274, 0.2543]], "relaxed_in": "r²SCAN", "starting_structure": "a calculated one from the Alexandria database"}, "ground_state": {"method": "r²SCAN", "program": "dft", "energy_above_hull_meV_per_atom": 39, "magnetic_order": "none"}, "notes_on_the_results": {"notes": ["By Löwdin's projections in the DFT code, Au1's d orbitals hold 9.79 electrons, and dxy + dx²−y² − (dxz + dyz)/2 − dz² is −0.05, with z along the axis of Vzz; Au2's d orbitals hold 9.73 electrons, and dxy + dx²−y² − (dxz + dyz)/2 − dz² is −0.03, with z along the axis of Vzz. These counts move charge from anions to cations, so they compare only between sites with like neighbours, and to about 0.03 electron. A positive imbalance makes Vzz more positive, but uneven p orbitals, which aren't counted, often outweigh it.", "The gradient at Au1 and Au2 is less sure than the known error says. Those of linear gold(I) were 11 to 38% too small, and those of square-planar gold(III) up to 1.9 mm/s off, most of all where the measured one is near zero.", "At Sc, Zn1 and Zn2, a coarser mesh of k-points may change the gradient by up to a quarter, or by 0.04 × 10²¹ V/m² where it is small."]}, "run_times": {"this_property": ["r²SCAN single point with electric field gradients (21 atoms, 576 k-points): 29 s on 16 vCPUs (Intel Xeon).", "r²SCAN single point with electric field gradients on a coarser k-mesh as a check (21 atoms, 375 k-points): 3.2 min on 4 vCPUs (Intel Xeon).", "r²SCAN single point (21 atoms, 375 k-points): 59 s on 16 vCPUs (Intel Xeon).", "Together these used 36 vCPU-minutes."]}}